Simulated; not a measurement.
{"formula": "Co2ScSbO6", "space_group": "R3", "property": "refractive index and optical absorption", "method": {"name": "r²SCAN+U by independent particles, moved to HSE06's gap, without excitons, local fields, phonons or spin–orbit coupling", "program": "dft", "known_error": "We have no test on magnets, and in our tests on 54 other crystals with direct gaps over 1.2 eV, it missed the refractive index measured below the gap by 3% on average."}, "notes": ["In a magnet one shift for all transitions is crude, and those within an ion's own shell, which colour many such crystals, are missing. If p, d or f levels of Sb form a band edge, spin–orbit coupling mixes them, which can brighten a weak or forbidden transition, though not one that parity forbids.", "The onsets share the error of HSE06's gap. In our tests on 44 magnetic insulators of 3d metals, HSE06 missed the measured gap, mostly an edge of absorption, by 0.7 eV on average, and was usually too wide.", "The remaining notes are on the crystal's structure and ground state.", "In our tests on oxides, the gap in r²SCAN with a U missed measured ones by 0.5 eV on average, and was about as often too wide as too narrow.", "r²SCAN+U can choose the wrong magnetic order, or give one to a crystal that really has none."], "structure": {"cell": {"a": 5.24, "c": 14.03}, "sites": [["Co", "3a", 0, 0, 0], ["Co", "3a", 0, 0, 0.4958], ["Sc", "3a", 0, 0, 0.2126], ["Sb", "3a", 0, 0, 0.7067], ["O", "9b", 0.0349, 0.3436, 0.776], ["O", "9b", 0.0439, 0.6777, 0.281]], "relaxed_in": "r²SCAN+U (U = 2.3 eV on Co)", "starting_structure": "a calculated one from the Alexandria database"}, "values": {"refractive_index_at_long_wavelengths": 2.02, "electronic_permittivity": 4.08, "refractive_index_at_589_nm": 2.07, "refractive_index_at_589_nm_by_polarisation": {"across c": 2.08, "along c": 2.03}, "birefringence_at_long_wavelengths": 0.045, "birefringence_at_589_nm": 0.05, "abbe_number": 31, "onset_of_direct_absorption_at_1_per_μm_eV": 4.25, "onset_above_band_gap_eV": 0.58, "onset_of_direct_absorption_at_10_per_μm_eV": 4.96, "direct_absorption_at_589_nm_per_μm": 0, "efficiency_of_an_ideal_solar_cell_0.5_μm_thick_by_direct_absorption_percent": 0.0}, "ground_state": {"method": "r²SCAN+U", "program": "dft", "energy_above_hull_meV_per_atom": 6, "magnetic_order": "ferrimagnetic"}, "notes_on_the_results": {"notes": ["Every transition is moved up by 0.85 eV, which makes the least direct gap 3.70 eV, as in HSE06. The band gap in HSE06 is 3.67 eV, and without phonons nothing is absorbed between the two.", "The transition across r²SCAN+U's least direct gap, at Γ, is weak: its Kane energy 2|p|²/m is 0.11 eV, as a mean over polarisations (0.16 across c and 0.00 along c). That is summed over the 2 transitions within about 0.03 eV of the lowest. The first transition at that point whose mean Kane energy is 1 eV or more lies 0.74 eV higher.", "Direct absorption that is under 1 per μm, but can still matter in a thick piece, begins at the least direct gap of 3.70 eV.", "The polarisations' onsets lie close together: their spread, from where one reaches 1 per μm to where all do, is 0.06 eV.", "Up to 11 eV, the mean ε₂, smoothed by 0.1 eV, has peaks of 4.5 at 7.9 eV and 4.5 at 10.1 eV.", "The remaining notes are on the crystal's structure and ground state.", "Its opposed Co moments are equal, as in an antiferromagnet, and it counts as ferrimagnetic only because no symmetry relates their sites."]}, "run_times": {"this_property": ["HSE06 single point with band energies (10 atoms, 4×4×4 k-mesh, bands at 2 k-points, spin-polarised): 26 s on 16 vCPUs (AMD EPYC).", "r²SCAN+U single point with independent-particle optics (10 atoms, 7×7×7 k-mesh, 90 bands, k·p interpolation between the k-points, spin-polarised): 2.2 min on 4 vCPUs (Intel Xeon).", "r²SCAN+U single point with independent-particle optics (10 atoms, 7×7×7 k-mesh, 1 k-point for the optics, 31 empty bands, spin-polarised): 1.7 min on 4 vCPUs (Intel Xeon).", "Together these used 22 vCPU-minutes."]}}